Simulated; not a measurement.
{"formula": "LaPd2Al3", "space_group": "P6/mmm", "property": "phonon-limited electrical resistivity", "method": {"name": "Harmonic phonons and their coupling to the electrons by linear response in r²SCAN, without spin–orbit coupling, and then the Boltzmann equation, whose result our own script scales to the converged plasma energy", "program": "dft", "known_error": "In our tests it gave 0.35 to 1.6 times the measured resistivities of 37 compounds, and typically 0.85 times."}, "notes": ["The mesh of phonons stands for a supercell 13 Å wide. The electrons' smearing of 0.4 eV, with which the phonons were calculated, can hide a weak charge-density wave. For the sums over the Fermi surface, the phonons and their coupling were interpolated onto a much denser mesh.", "The resistivity that is given without an axis is the inverse of the conductivity's mean over directions, the mean free path is a mean too, and the plasma energy a root mean square.", "In our tests on 20 superconductors, λ in r²SCAN was typically 1.5 times the value inferred from experiment."], "caution": "Some of these results are doubtful; see the notes after them.", "values": {"resistivity_300K_microohm_cm": 16, "resistivity_by_axis_300K_microohm_cm": {"a": 16, "c": 14}, "resistivity_rise_300K_percent_per_K": 0.36, "resistivity_77K_microohm_cm": 2.5, "resistivity_of_8nm_wire_along_best_of_three_axes_300K_microohm_cm": 27, "current_weighted_mean_free_path_300K_nm": 9.0, "drude_lifetime_300K_fs": 10, "electronic_thermal_conductivity_by_wiedemann_franz_300K_W_per_m_K": 47, "plasma_energy_eV": 5.6, "plasma_energy_by_axis_eV": {"a": 5.8, "c": 5.1}, "root_mean_square_fermi_speed_1e6_m_per_s": 0.71, "states_of_both_spins_at_fermi_level_per_eV_per_atom": 0.43, "electron_phonon_coupling_lambda": 0.43, "transport_electron_phonon_coupling": 0.44, "phonon_energy_below_which_half_of_the_transport_coupling_lies_meV": 13, "phonon_energy_below_which_half_of_the_resistivity_at_77K_lies_meV": 12}, "structure": {"cell": {"a": 5.499, "c": 4.258}, "sites": [["La", "1a", 0, 0, 0], ["Pd", "2c", "1/3", "2/3", 0], ["Al", "3g", 0.5, 0, 0.5]], "relaxed_in": "r²SCAN", "starting_structure": "a measured one from the Crystallography Open Database"}, "ground_state": {"method": "r²SCAN", "program": "dft", "energy_above_hull_meV_per_atom": 0, "magnetic_order": "none"}, "notes_on_the_results": {"notes": ["In μΩ cm, the resistivity is 1207 times the transport coupling, λ_tr, over the square of the plasma energy in eV, times 0.95 for how fully 300 K excites the phonons, and times 0.96 for the rest: the current favours the states that scatter least, and the bands change within kT of the Fermi level. The rise with temperature and the value at 77 K are by Ziman's formula, which at 77 K lay 10 to 80% above the full Boltzmann equation in our tests.", "The wire is a square one along a, the best of three directions at right angles, whose walls scatter every electron diffusely. Wires in other directions may differ: in our two tests on cubic metals, they gave up to 7% more in NiAl, and about twice as much in ReO₃.", "The mean free path isn't scaled to the converged plasma energy, and its convergence with the mesh for the Fermi surface wasn't checked. With an eighth of the points on the mesh for the Fermi surface, the resistivity comes out 2% higher, and changes by up to 3% along single directions, and the wire's differs by 15%. The full mesh's density of states is within 3% of the converged one. The phonons' own mesh wasn't refined. The phonons were calculated directly at none of the wavevectors that would double the primitive cell, so an instability there could be missed.", "The remaining notes are on the crystal's structure and ground state.", "Learned potentials relaxed some other structures of this formula and put them higher, and DFT didn't calculate them, so one may still be lower."]}, "run_times": {"this_property": ["r²SCAN single point, 2 runs (6 atoms): 4 s (150 k-points) and 9 s (972 k-points) on 4 vCPUs.", "r²SCAN relaxation (6 atoms, 441 k-points, 2 steps): 7 s on 4 vCPUs (Intel Xeon 6975P-C).", "r²SCAN DFPT electron–phonon coupling with its ground state, Boltzmann resistivity and Eliashberg equations (6 atoms, 9×9×9 k-mesh, 3×3×3 q-mesh, 20×20×20 fine k- and q-mesh): 23 min on 60 vCPUs (AMD EPYC).", "Together these used 23 vCPU-hours."]}}